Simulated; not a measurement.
{"formula": "KNOF2", "space_group": "Pnma", "property": "pair of antisites", "of": {"defect": "F and O on each other's sites", "ends_as": "another defect, in which an exchanged atom lies far from the site that it was given", "charge": 0}, "method": {"name": "r²SCAN supercell, relaxed in a fixed cell", "program": "dft", "known_error": "It wasn't checked against measurement; in our tests larger cells changed it by up to 0.52 eV, and may change it by more where the two atoms aren't neighbours or leave their sites."}, "notes": ["Two nearby atoms of unlike elements, from among F and O, were exchanged in a supercell of 80 atoms that repeats every 11.8 Å, and all atoms were relaxed in the fixed cell.", "Only the neutral defect was calculated, though in a crystal with a gap a charged one may cost less.", "The remaining notes are on the crystal's structure and ground state.", "The gap in r²SCAN is typically 20 to 30% too narrow, by our tests."], "caution": "Some of these results are doubtful; see the notes after them.", "structure": {"cell": {"a": 6.838, "b": 6.279, "c": 7.309}, "sites": [["K", "4c", 0.1152, 0.25, 0.1172], ["N", "4c", 0.0191, 0.25, 0.7117], ["O", "4c", 0.0485, 0.25, 0.5628], ["F", "8d", 0.1739, 0.0186, 0.8156]], "relaxed_in": "r²SCAN", "starting_structure": "a calculated one from the Materials Project"}, "values": {"energy_to_exchange_two_nearby_atoms_eV": 0.65}, "ground_state": {"method": "r²SCAN", "program": "dft", "energy_above_hull_meV_per_atom": 0, "magnetic_order": "none"}, "notes_on_the_results": {"notes": ["The pair is F–O (2.50 Å), whose exchange takes 0.65 eV.", "The exchanged O ends 0.9 Å and the exchanged F ends 0.6 Å from the site that it was given, so the energy is that of what the swap turns into, and not of a plain pair of antisites. The distances that shorten by 0.4 Å or more, to under 3.6 Å, are 1 N–O from 1.95 to 1.13 Å, 2 F–K from 3.27 to 2.78 Å, 1 F–O from 3.34 to 2.80 Å, 1 O–O from 3.58 to 3.16 Å, 1 F–O from 3.55 to 3.02 Å, 1 F–N from 3.75 to 3.16 Å and 1 more, which may include new bonds. In all, 1 F and 1 O move by 0.6 to 0.9 Å.", "The crystal's gap in r²SCAN is 3.77 eV, and the swap leaves no level deep in it, and no free electrons or holes. Its empty levels lie down to about 0.1 eV under the conduction band, and its filled levels lie up to about 0.2 eV above the valence band.", "A learned potential (PET-OMat) finds the crystal itself ready to distort, which may be its own error, so DFT started from the undistorted crystal. Other minima weren't looked for, and one may be lower. The relaxation kept any symmetry that the pair has, which may be all that stops its atoms from going back.", "The remaining notes are on the crystal's structure and ground state.", "The crystal's relaxation moved far from the starting structure."]}, "run_times": {"this_property": ["The learned potential PET-OMat, relaxations of a supercell with an antisite pair (80 atoms, 1 defect position): 2.0 min on 16 vCPUs (AMD EPYC).", "r²SCAN relaxation in a fixed cell, 2 runs (80 atoms, 4 k-points): 29 s (5 steps) and 51 s (11 steps) on 16 vCPUs (Intel Xeon).", "r²SCAN single point, 3 runs (80 atoms): from 37 s (4 k-points, spin-polarised) to 51 s (16 k-points) on 16 vCPUs (Intel Xeon), summing to 2.1 min.", "r²SCAN single point, 2 runs (20 atoms): 12 s (16 k-points) and 43 s (64 k-points) on 4 vCPUs (Intel Xeon).", "Together these used 91 vCPU-minutes.", "Its runs, timed or not, include those on the perfect crystal."]}}